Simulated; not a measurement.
{"formula": "WSi2", "space_group": "I4/mmm", "property": "the elastic constants, and the bulk, shear and Young's moduli, in a hybrid", "method": {"name": "small strains in a hybrid, starting from the crystal as relaxed in r²SCANh", "program": "dft", "run_in": "r²SCANh", "as_run": ["The DFT code strained the relaxed crystal in r²SCANh. Its stresses are corrected for a coarse k-mesh by runs of r²SCAN. r²SCAN has next to no gap there, so that correction is rough. With unscreened exchange a metal's shear constants may be further off."], "in_general": "The crystal is strained slightly along each independent direction, in the hybrid that relaxed it and its own magnetic order. Each cell's atoms are relaxed on a coarse k-mesh, and r²SCAN's change of stress on a fine one corrects for that, except in a magnetic or correlated insulator, or where a strain nearly closes r²SCAN's gap. The moduli are Hill's means at 0 K. The DFT code relaxes the crystal and each strained cell's atoms, and gives the stresses. Our own scripts combine them and fit the constants.", "caveats": ["Those differ slightly, which adds to the error of any difference between the runs, and can by itself fail a check."]}, "caution": "Some of these results are doubtful; see the notes after them.", "values": {"bulk_modulus_in_GPa": 243, "shear_modulus_in_GPa": 218, "Young's_modulus_in_GPa": 503}, "structure": {"cell": {"a": 3.204, "c": 7.787}, "sites": [["W", "2a", 0, 0, 0], ["Si", "4e", 0, 0, 0.335]], "relaxed_in": "r²SCANh", "starting_structure": "a measured one from the Crystallography Open Database"}, "notes_on_the_results": {"notes": ["The DFT code strained the relaxed crystal in r²SCANh. Its stresses are corrected for a coarse k-mesh by runs of r²SCAN. r²SCAN has next to no gap there, so that correction is rough. With unscreened exchange a metal's shear constants may be further off.", "Elastic constants in GPa (atoms relaxed under strains of about 2%, x along a and y in the plane of a and b): C₁₁ = 472, C₁₂ = 121, C₁₃ = 101, C₃₃ = 609, C₄₄ = 231, C₆₆ = 225.", "A polycrystal, by Hill's mean: bulk modulus 243 GPa, shear modulus 218 GPa, Young's modulus 503 GPa, Poisson's ratio 0.16.", "With 864 k-points on the coarse mesh in place of 576, the bulk and shear moduli are 243 and 218 GPa, and single strains' stiffnesses move by up to 1%.", "Held at the hybrid's lattice and not its own, and with its atoms relaxed, r²SCAN gives a bulk modulus of 242 GPa and a shear modulus of 212 GPa."], "on_the_method": {"caveats": ["With 864 k-points on the coarse mesh in place of 576, the bulk and shear moduli are 243 and 218 GPa, and single strains' stiffnesses move by up to 1%."]}}, "run_times": {"this_calculation": ["r²SCAN relaxation in a fixed cell for the elastic constants, 5 runs (3 atoms, 23×23×23 k-mesh, 3 steps): 12 to 52 s each on 16 vCPUs, summing to 2.4 min.", "r²SCANh relaxation in a fixed cell for the elastic constants, 4 runs (3 atoms, 576 k-points): from 53 s (1 step) to 2.0 min (2 steps) on 16 vCPUs, summing to 5.9 min.", "r²SCAN single point for the elastic constants, 8 runs (3 atoms): from 8 s (576 k-points) to 12 s (864 k-points) on 4 vCPUs (Intel Xeon), summing to 77 s.", "r²SCAN single point for the elastic constants, 4 runs (3 atoms, 23×23×23 k-mesh): 6 to 13 s each on 16 vCPUs, summing to 36 s.", "r²SCANh single point for the elastic constants, 4 runs (3 atoms, 864 k-points): 33 to 66 s each on 16 vCPUs, summing to 3.2 min.", "Together these used 3.3 vCPU-hours."]}}